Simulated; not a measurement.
{"series": "β-Hydride elimination from Et in TaEtZ4, in the gas", "what_changes": "the ligand Z, which stays", "about": "These values are gathered from the members' own records, and the series may have further members that aren't given here. A pair of members is compared in the methods that have both. The methods disagree on it if two put it in opposite orders, each by more than any stated margin, and it's otherwise too close to tell if one is within that margin. Signs are counted likewise. A percentage is null where the mean size is within the margin. Agreement between methods doesn't show that they're right.", "quantities": [{"quantity": "the reaction's enthalpy at 298 K, in kJ/mol", "methods_and_checks": ["Single points, in Gaussian bases, on PBE0-D3(BJ) structures, with shared vibrational and spin–orbit terms. CCSD(T) is in a triple-zeta basis, with MP2's correction to quadruple zeta. A member may never have been made. The check that follows covers only the members that are marked as within it. On 16 measured enthalpies of reductive elimination (of H2, CH4, SiH4 or a halogen, mostly from groups 13 and 14), ωB97M-V is off by a mean of 11 kJ/mol (3.7%), and passes the marks that were set beforehand."], "members": [{"member": "TaEt5 (Z = Et)", "ωB97M-V": 103.8, "PBE0-D3(BJ)": 114.1, "r²SCAN-D4": 108.4, "ωB97M(2)": 106.5, "CCSD(T)": 103.5}, {"member": "TaEtF4 (Z = F)", "ωB97M-V": 139.1, "PBE0-D3(BJ)": 153.1, "r²SCAN-D4": 149.7, "ωB97M(2)": 143.0, "CCSD(T)": 137.5}, {"member": "TaEtCl4 (Z = Cl)", "ωB97M-V": 121.9, "PBE0-D3(BJ)": 135.5, "r²SCAN-D4": 129.5, "ωB97M(2)": 126.6, "CCSD(T)": 120.6}], "agreement": {"margin": 4.0, "all methods": {"on_each_member's_sign": {"agree": 3, "disagree": 0}, "on_each_pair's_order": {"agree": 3, "disagree": 0}}, "PBE0-D3(BJ) against ωB97M-V": {"on_each_member's_sign": {"agree": 3, "disagree": 0}, "on_each_pair's_order": {"agree": 3, "disagree": 0}, "mean_difference": 12.6, "mean_absolute_difference_as_percent_of_the_mean_size": 10.4, "mean_absolute_difference_in_changes_between_members_as_percent_of_their_mean_size": 10.5}, "r²SCAN-D4 against ωB97M-V": {"on_each_member's_sign": {"agree": 3, "disagree": 0}, "on_each_pair's_order": {"agree": 3, "disagree": 0}, "mean_difference": 7.6, "mean_absolute_difference_as_percent_of_the_mean_size": 6.2, "mean_absolute_difference_in_changes_between_members_as_percent_of_their_mean_size": 17.0}, "ωB97M(2) against ωB97M-V": {"on_each_member's_sign": {"agree": 3, "disagree": 0}, "on_each_pair's_order": {"agree": 3, "disagree": 0}, "mean_difference": 3.77, "mean_absolute_difference_as_percent_of_the_mean_size": 3.1, "mean_absolute_difference_in_changes_between_members_as_percent_of_their_mean_size": 5.7}, "CCSD(T) against ωB97M-V": {"on_each_member's_sign": {"agree": 3, "disagree": 0}, "on_each_pair's_order": {"agree": 3, "disagree": 0}, "mean_difference": -1.07, "mean_absolute_difference_as_percent_of_the_mean_size": 0.9, "mean_absolute_difference_in_changes_between_members_as_percent_of_their_mean_size": 3.7}}}, {"quantity": "the saddle point's enthalpy over the separate reactants at 298 K, in kJ/mol", "methods_and_checks": ["Single points, in Gaussian bases, on PBE0-D3(BJ) structures, with shared vibrational and spin–orbit terms. CCSD(T) is in a triple-zeta basis, with MP2's correction to quadruple zeta. A member may never have been made. The check that follows covers only the members that are marked as within it. A check on 9 measured activation energies (of β-hydride elimination from alkyls of B, Al and Ga, and of the decay of SiH4, Si2H6 and GeH4) missed its marks, as only 5 gave a saddle in PBE0. With ωB97M-V added for such saddles, 9 of the same cases give one, and ωB97M-V is off by a mean of 10 kJ/mol (6.3%), and most on Si2H6, whose saddle lies under its products. Its changes between like molecules are 83% off, and too few are clear for a verdict."], "members": [{"member": "TaEt5 (Z = Et)", "note": "PBE0-D3(BJ) gave no saddle here that could be followed down to both sides, so for this barrier the structures and vibrations of the saddle and the reactants are ωB97M-V's. In enthalpy the saddle lies below the separate products, so parting those takes more than this barrier.", "ωB97M-V": 95.0, "PBE0-D3(BJ)": 102.3, "r²SCAN-D4": 98.9, "ωB97M(2)": 97.2, "CCSD(T)": 95.9}, {"member": "TaEtF4 (Z = F)", "ωB97M-V": 140.4, "PBE0-D3(BJ)": 147.0, "r²SCAN-D4": 140.4, "ωB97M(2)": 141.7, "CCSD(T)": 142.5}, {"member": "TaEtCl4 (Z = Cl)", "note": "In enthalpy the saddle lies below the separate products, so parting those takes more than this barrier.", "ωB97M-V": 101.7, "PBE0-D3(BJ)": 111.0, "r²SCAN-D4": 108.0, "ωB97M(2)": 102.2, "CCSD(T)": 102.6}], "agreement": {"margin": 4.0, "all methods": {"on_each_member's_sign": {"agree": 3, "disagree": 0}, "on_each_pair's_order": {"agree": 3, "disagree": 0}}, "PBE0-D3(BJ) against ωB97M-V": {"on_each_member's_sign": {"agree": 3, "disagree": 0}, "on_each_pair's_order": {"agree": 3, "disagree": 0}, "mean_difference": 7.73, "mean_absolute_difference_as_percent_of_the_mean_size": 6.9, "mean_absolute_difference_in_changes_between_members_as_percent_of_their_mean_size": 5.9}, "r²SCAN-D4 against ωB97M-V": {"on_each_member's_sign": {"agree": 3, "disagree": 0}, "on_each_pair's_order": {"agree": 3, "disagree": 0}, "mean_difference": 3.4, "mean_absolute_difference_as_percent_of_the_mean_size": 3.0, "mean_absolute_difference_in_changes_between_members_as_percent_of_their_mean_size": 13.9}, "ωB97M(2) against ωB97M-V": {"on_each_member's_sign": {"agree": 3, "disagree": 0}, "on_each_pair's_order": {"agree": 3, "disagree": 0}, "mean_difference": 1.33, "mean_absolute_difference_as_percent_of_the_mean_size": 1.2, "mean_absolute_difference_in_changes_between_members_as_percent_of_their_mean_size": 3.7}, "CCSD(T) against ωB97M-V": {"on_each_member's_sign": {"agree": 3, "disagree": 0}, "on_each_pair's_order": {"agree": 3, "disagree": 0}, "mean_difference": 1.3, "mean_absolute_difference_as_percent_of_the_mean_size": 1.2, "mean_absolute_difference_in_changes_between_members_as_percent_of_their_mean_size": 2.6}}}]}